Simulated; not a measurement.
{"formula": "MgCrO4", "space_group": "C2/m", "property": "dielectric response", "method": {"name": "r²SCAN perturbation theory, at 0 K", "program": "dft", "known_error": "In our tests against measurements, in r²SCAN, electronic permittivities under 5, in transition metals' compounds, were typically 10% off (4 crystals), and static ones under 20 were 4% off (85, mostly measured at room temperature)."}, "notes": ["The indices and the reflectance, at normal incidence, hold well below the gap and above the vibrations, and the polarisability is by Clausius and Mossotti's relation. A single permittivity is a mean over directions, and the single index and the reflectance follow from the mean electronic permittivity. The principal indices are listed lowest first, and the birefringence is their spread.", "Tensors have x along a and y in the plane of a and b, and a Born tensor is that of the atom at its site's listed position, with a row for each direction of the field. An element's sites are numbered in the structure's order.", "The listed frequencies are harmonic, at Γ and transverse, with each degenerate set given once. Stability away from Γ wasn't calculated.", "The remaining notes are on the crystal's structure and ground state.", "A real form can lie above another if it is made at high pressure or temperature. DFT can also misrank two forms, as r²SCAN puts rutile above anatase, and hcp Co above bcc.", "In a chromate or an alkali metal's vanadate, the gap in r²SCAN can be too wide, as four were by 15 to 23% in our tests."], "structure": {"cell": {"a": 9.92, "b": 9.125, "c": 6.743, "beta": 103.89}, "sites": [["Mg", "4g", 0, 0.1806, 0], ["Mg", "4i", 0.2043, 0, 0.3641], ["Cr", "4h", 0, 0.2551, 0.5], ["Cr", "4i", 0.2754, 0, 0.9108], ["O", "4i", 0.143, 0, 0.0373], ["O", "4i", 0.2135, 0, 0.6667], ["O", "8j", 0.0441, 0.1556, 0.3167], ["O", "8j", 0.133, 0.3533, 0.6038], ["O", "8j", 0.136, 0.3524, 0.0233]], "relaxed_in": "r²SCAN", "starting_structure": "a calculated one from the Materials Project"}, "values": {"static_permittivity": 7.43, "electronic_permittivity": 3.38, "ionic_permittivity": 4.05, "refractive_index": 1.84, "principal_refractive_indices": [1.817, 1.824, 1.871], "birefringence": 0.053, "reflectance_below_the_gap": 0.087, "electronic_polarisability_Å3_per_formula_unit": 7.82, "static_permittivity_tensor": [[7.88, 0, -0.66], [0, 7.28, 0], [-0.66, 0, 7.13]], "electronic_permittivity_tensor": [[3.43, 0, -0.08], [0, 3.3, 0], [-0.08, 0, 3.39]], "born_charges_e": [{"site": "Mg1", "mean": 2.77, "tensor": [[2.76, 0, -0.26], [0, 2.75, 0], [-0.02, 0, 2.79]]}, {"site": "Mg2", "mean": 2.79, "tensor": [[2.94, 0, -0.12], [0, 2.77, 0], [-0.24, 0, 2.68]]}, {"site": "Cr1", "mean": 2.99, "tensor": [[3.15, 0, -0.28], [0, 2.9, 0], [0, 0, 2.91]]}, {"site": "Cr2", "mean": 3.03, "tensor": [[3.07, 0, -0.09], [0, 2.86, 0], [-0.14, 0, 3.16]]}, {"site": "O1", "mean": -1.96, "tensor": [[-2.81, 0, 0.99], [0, -1.26, 0], [0.96, 0, -1.81]]}, {"site": "O2", "mean": -1.33, "tensor": [[-0.66, 0, -0.25], [0, -0.59, 0], [-0.22, 0, -2.73]]}, {"site": "O3", "mean": -1.65, "tensor": [[-1.44, 0.64, 0.79], [0.6, -1.49, -0.7], [0.51, -0.64, -2.02]]}, {"site": "O4", "mean": -1.23, "tensor": [[-1.61, -0.79, -0.54], [-0.91, -1.29, -0.47], [-0.46, -0.3, -0.8]]}, {"site": "O5", "mean": -1.26, "tensor": [[-1.17, -0.97, -0.24], [-0.74, -1.94, -0.45], [-0.22, -0.44, -0.68]]}], "infrared_active_frequencies_cm-1": [104, 105, 122, 160, 189, 192, 202, 215, 219, 294, 297, 315, 328, 339, 343, 350, 350, 355, 379, 395, 411, 413, 427, 450, 462, 763, 869, 898, 984, 990, 999, 1026, 1029], "permittivity_that_each_adds": [0.02, 0.01, 0.02, 0.02, 0.21, 0.11, 0.26, 0.1, 0.01, 0.41, 0.42, 0.88, 0.23, 0.0, 0.03, 0.07, 0.03, 0.26, 0.06, 0.03, 0.01, 0.01, 0.01, 0.11, 0.14, 0.22, 0.05, 0.06, 0.02, 0.03, 0.06, 0.09, 0.09], "other_optical_frequencies_cm-1": [40, 63, 89, 108, 114, 136, 146, 156, 179, 197, 211, 218, 289, 316, 328, 331, 333, 345, 357, 370, 378, 387, 405, 406, 412, 422, 437, 458, 800, 849, 899, 970, 995, 997, 1002, 1015], "highest_polar_longitudinal_frequency_cm-1": 1087}, "ground_state": {"method": "r²SCAN", "program": "dft", "energy_above_hull_meV_per_atom": 14, "magnetic_order": "none"}, "notes_on_the_results": {"notes": ["Of the 4.05 that the ions add to the mean permittivity, 0.88 comes from the vibration at 315 cm⁻¹ (kinetic energy 68% Mg and 30% O), 0.42 from that at 297 cm⁻¹ (63% Mg and 33% O) and 0.41 from that at 294 cm⁻¹ (61% Mg and 38% O). The lowest vibration that adds 0.1 or more is at 189 cm⁻¹ (88% O and 12% Mg), and adds 0.21. The polar vibrations' mean frequency, weighted by what each adds and taken over inverse squares, is 302 cm⁻¹. That leaves out those under 189 cm⁻¹, which together add only 0.06.", "The lowest optical vibration's kinetic energy is 93% O, and the highest one's 70% O and 30% Cr.", "The structure's symmetry forbids piezoelectricity.", "The remaining notes are on the crystal's structure and ground state.", "The crystal lies 14 meV per atom above another structure of this formula, one from the Materials Project in space group Cmcm."]}, "run_times": {"this_property": ["r²SCAN DFPT Γ-point phonons, permittivity and Born charges with their ground state (24 atoms, 50 k-points, further k-points of its own for the field's response): 59 s on 16 vCPUs (AMD EPYC)."]}}